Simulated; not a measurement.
{"formula": "K3ZnCl5", "space_group": "I4/mcm", "property": "electric field gradients and quadrupole couplings", "method": {"name": "r²SCAN+rVV10", "program": "dft", "known_error": "In our tests on 74 crystals, 83 quadrupole couplings of various elements lay typically 10% from the measured ones, and within 25% four times in five, though small ones can be far off."}, "notes": ["The gradients are for atoms at rest. Vzz is the tensor's principal value of largest size. A coupling is the size of eQVzz/h, for the isotope's tabulated quadrupole moment Q (Stone, IAEA, INDC(NDS)-0833, 2021). A site's number counts its element's sites in the structure's order.", "The remaining notes are on the crystal's structure and ground state.", "The gap of a halide in r²SCAN+rVV10 is typically 25 to 35% too narrow, by our tests."], "structure": {"cell": {"a": 8.308, "c": 13.858}, "sites": [["K", "4a", 0, 0, 0.25], ["K", "8h", 0.1583, 0.6583, 0], ["Zn", "4b", 0, 0.5, 0.25], ["Cl", "4c", 0, 0, 0], ["Cl", "16l", 0.1507, 0.6507, 0.3501]], "relaxed_in": "r²SCAN+rVV10", "starting_structure": "a calculated one from the Alexandria database"}, "values": {"sites": {"K1": {"Vzz_1e21_V_per_m2": -0.71, "asymmetry": 0.0, "isotope": "39K", "quadrupole_coupling_size_MHz": 1.03, "highest_NQR_line_MHz": 0.517}, "K2": {"Vzz_1e21_V_per_m2": -1.83, "asymmetry": 0.07, "isotope": "39K", "quadrupole_coupling_size_MHz": 2.67, "highest_NQR_line_MHz": 1.33}, "Zn": {"Vzz_1e21_V_per_m2": -1.36, "asymmetry": 0.0, "isotope": "67Zn", "quadrupole_coupling_size_MHz": 4.0, "highest_NQR_line_MHz": 1.2}, "Cl1": {"Vzz_1e21_V_per_m2": 0.54, "asymmetry": 0.0, "Vzz_axis": "along c (towards a neighbouring K)", "isotope": "35Cl", "quadrupole_coupling_size_MHz": 1.07, "highest_NQR_line_MHz": 0.534}, "Cl2": {"Vzz_1e21_V_per_m2": 9.65, "asymmetry": 0.03, "Vzz_axis": "towards a neighbouring Zn", "isotope": "35Cl", "quadrupole_coupling_size_MHz": 19.1, "highest_NQR_line_MHz": 9.53}}}, "ground_state": {"method": "r²SCAN+rVV10", "program": "dft", "energy_above_hull_meV_per_atom": 0, "magnetic_order": "none"}, "notes_on_the_results": {"notes": ["By Löwdin's projections, Cl1's p orbital along the axis of Vzz holds 1.94 electrons, and the two across it 1.94 each on average; Cl2's p orbital along the axis of Vzz holds 1.82 electrons, and the two across it 1.95 each on average. These counts move charge from anions to cations, so they compare only between sites with like neighbours, and to about 0.03 electron. In our tests an imbalance of under 0.2 electron followed the gradient poorly."]}, "run_times": {"this_property": ["r²SCAN+rVV10 single point with electric field gradients (18 atoms, 5×5×5 k-mesh): 12 s on 16 vCPUs (Intel Xeon).", "r²SCAN+rVV10 single point (18 atoms, 5×5×5 k-mesh): 9 s on 16 vCPUs (Intel Xeon).", "Together these used 5.6 vCPU-minutes."]}}